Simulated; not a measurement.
{"step": "Ta(N(CH3)2)4(NH3)* → Ta(HN(CH3)2)(N(CH3)2)3(NH2)*", "face": "ε-TaN(10-11)", "about": "Part of a network of reactions for the thermal atomic layer deposition of TaN on itself. The slab was cut from the crystal at rev-vdW-DF2's lattice (a = 5.210, c = 2.913 Å), and is 9.2 Å thick, with its lowest 58% of atoms held and N outermost. In rev-vdW-DF2 it had the lowest surface energy of 12 endings with the film's own formula, of 4 low-index faces that aren't polar, each in its smallest cell. In rev-vdW-DF2's tests of this slab with Cl, CO and an adatom, a finer k-mesh than the energies' moved an energy of adsorption by up to 0.02 eV (0.7%), a wider cell (where the site was the same) by 0.006 eV (0.3%), and more held layers by 0.03 eV (1.1%), where the percentages are of those energies' mean size. Vibrations are taken on a rigid slab, so by the reduced mass the stretch of a bond to one of its N, other than H's, can be a quarter or more too low. The film is taken to be this form of the crystal, though it may grow in another, or be amorphous.", "method": "Plane-wave PAW DFT in our DFT code. rev-vdW-DF2 made the structures and vibrations, from starts that learned potentials proposed, and r²SCAN+rVV10, optB88-vdW and RPBE are single points on those structures. optB88-vdW is close kin to rev-vdW-DF2, so their agreement shows little, and RPBE has no dispersion, so it binds large fragments too weakly. A star marks what is adsorbed. Each fragment is alone in its cell on a clean face, where a film that grows is crowded and rough. Energies are electronic, with no zero-point energy unless they say so. The slab is Ta84N84, with its lowest 98 atoms held, in a cell of 1.96 nm² by 27.5 Å, with a dipole correction. Its k-mesh is 2×2 shifted for structures and 2×2 shifted for energies, which are extrapolated from a Gaussian smearing of 0.2 eV. Each energy had a search for lower electronic states. rev-vdW-DF2's also tested for a magnet, and the other methods have spin only where it found one. Wavenumbers are with the slab held still, so by the reduced mass the stretch of a bond to one of its atoms is too low, by up to about half where that atom is much the lighter. Reactants and products are each at their lowest found, and apart, from runs that aren't among those timed here. Atoms count as bonded within 1.22 times the sum of their covalent radii plus 0.1 Å, and hollows of different stacking aren't told apart.", "search": "The learned potential PET-MAD began 18 scans and 40 guesses with the bonds half made, and refined the lowest, which it also tried at 24 other places. Another learned potential climbed from 32 copies of the lowest tops. DFT tried 4 of the lowest paths, and a lower one may exist. Moves between sites and conformers are taken to be faster than the step. One calculator jumped between all these structures, which is the likely cause of any warning on its trajectory's energy.", "known_errors": ["Against 15 barriers of small molecules on Ru, Rh, Ir and NiAl, derived from measurements (three are those of functionals that match molecular beams, one of them RPBE), the mean absolute error was 0.41 eV (46% of the mean size) in rev-vdW-DF2, 0.50 (55%) in r²SCAN+rVV10, 0.35 (39%) in optB88-vdW and 0.16 (18%) in RPBE. On average rev-vdW-DF2 put the 7 from the gas 0.56 eV (77%) too low, the 5 splittings on the surface 0.29 eV (31%) too low and the 3 recombinations 0.28 eV (22%) too high. In rev-vdW-DF2, 29 differences between them of over 0.2 eV (0.87 on average) were 58% off, and 86% had the right sign. So rev-vdW-DF2 missed our pass mark (0.2 eV and 25%, with differences under 50% off and 85% right in sign). RPBE met it. Trends between faces are barely tested. No measured case had a halogen, a precursor or a large ligand, or was on Mo or a silicide.", "In all 26 whole reactions that were checked against tabulated enthalpies (of metal halides, carbonyls and RuO₄), all four methods put the way from the gaseous precursor to the film too far uphill, by a mean 1.6 to 1.9 eV a molecule (47% to 57% of the mean size). Their spread doesn't show this error, and how it's shared among the steps is unknown.", "A random 162 steps were searched again on PET-MAD alone, about three times as hard and from another seed. In rev-vdW-DF2 its top was over 0.1 eV lower (about 14% of a typical barrier) in 24, and that much higher in 11. Only 10 of the lower ones were converged saddles that lead to the products, and those were at most 0.5 eV lower.", "As a test of the program alone, VASP made r²SCAN+rVV10 single points on the same structures for 1099 steps of smaller fragments without spin. Its barriers differed from our DFT code's by a mean 0.004 eV (0.6% of their mean size), and by at most 0.03."], "outcome": "The top is a saddle that was converged on DFT's forces, with a negative curvature along its mode. DFT relaxations from its two sides gave the structures before and after it. Those could stop at 0.05 eV/Å, so either may be a shelf and no true minimum.", "top_above_the_reactants_eV": {"rev-vdW-DF2": 0.8, "r²SCAN+rVV10": 0.76, "optB88-vdW": 0.84, "RPBE": 0.82, "range": "0.08 eV, 10% of their mean size (0.08 eV without RPBE)"}, "rates": {"about": "By transition-state theory, at kT/h over the highest in free energy of the top and the two sides, with no tunnelling, diffusion or count of equivalent paths. Where two fragments meet, a constant is per site, and is to be multiplied by both coverages. The adsorbate's atoms vibrate harmonically on a rigid slab, with imaginary modes and those under 50 cm⁻¹ raised to that, which understates the entropy of what is loosely bound.", "°C": [200, 300, 400], "forward": {"rev-vdW-DF2_zero_point_change_to_the_top_eV": -0.15, "rev-vdW-DF2_prefactor_over_the_top_at_300_°C_per_s": "1.1e+12", "log10_rate_constant_per_s": {"rev-vdW-DF2": [5.1, 6.3, 7.1], "r²SCAN+rVV10": [5.5, 6.6, 7.4], "optB88-vdW": [4.7, 6.0, 6.9], "RPBE": [4.9, 6.1, 7.0], "range": [0.8, 0.6, 0.5], "range_without_RPBE": [0.8, 0.6, 0.5]}}}, "in_rev-vdW-DF2": {"apart": {"Ta(N(CH3)2)4(NH3)*": "Ta to 1 N and 2 Ta; N to 1 Ta (×2); C to 1 Ta; H to 1 Ta"}, "along_the_path": {"before": {"eV_against_the_top_on_the_structures_mesh": -0.53, "parting_N38–H40_Å": 1.02, "forming_N24–H40_Å": 2.51, "bonded": "Ta to 1 N and 1 Ta; N to 1 Ta (×2); C to 1 Ta; H to 1 Ta (×3)"}, "top": {"eV_against_the_top_on_the_structures_mesh": 0.0, "parting_N38–H40_Å": 1.26, "forming_N24–H40_Å": 1.35, "bonded": "Ta to 1 N and 2 Ta; N to 1 Ta (×2); C to 1 Ta; H to 1 Ta (×3)"}, "after": {"eV_against_the_top_on_the_structures_mesh": -0.99, "parting_N38–H40_Å": 5.48, "forming_N24–H40_Å": 1.02, "bonded": "Ta to 2 N and 3 Ta; N to 1 Ta (×2); H to 1 Ta (×2)"}}, "at_the_top": {"bonds_to_the_slab_Å": {"Ta1–N(s)": [2.1], "Ta1–Ta(s)": [2.94, 3.49], "N6–Ta(s)": [2.22], "C25–Ta(s)": [2.58], "H26–Ta(s)": [2.23], "H28–Ta(s)": [2.16], "H32–Ta(s)": [2.11], "N33–Ta(s)": [2.41]}, "own_bonds_Å": {"Ta1–N6": 2.23, "C2–N6": 1.48, "N6–C7": 1.49, "Ta1–N15": 2.08, "C11–N15": 1.46, "N15–C16": 1.46, "Ta1–N24": 2.53, "C20–N24": 1.46, "N24–C25": 1.43, "C25–H28": 1.16, "C29–H32": 1.15, "Ta1–N33": 2.16, "C29–N33": 1.45, "N33–C34": 1.48, "Ta1–N38": 2.2, "N24–H40": 1.35, "N38–H40": 1.26}, "bader_charge_e": -0.06, "bader_charges_e": {"Ta1": 2.23, "C2": 0.3, "N6": -1.18, "C7": 0.26, "C11": 0.33, "N15": -1.1, "C16": 0.34, "C20": 0.33, "N24": -1.07, "C25": 0.26, "C29": 0.31, "N33": -1.15, "C34": 0.29, "N38": -1.21}, "work_function_eV": {"clean": 4.27, "with_it": 3.45}, "d_band_centre_of_the_bonded_atoms_when_clean_eV": 0.83, "largest_move_of_a_slab_atom_Å": 0.24, "wavenumbers_cm-1": "1245i 58 66 77 95 105 124 129 139 146 160 181 191 193 201 212 225 231 241 243 255 260 264 266 277 290 312 320 335 345 354 371 384 386 424 464 482 503 513 521 539 543 594 609 681 754 871 910 924 935 994 1000 1023 1025 1029 1059 1064 1067 1069 1091 1092 1099 1103 1122 1125 1146 1182 1197 1201 1215 1315 1328 1364 1382 1386 1391 1393 1400 1409 1411 1419 1422 1423 1426 1435 1440 1441 1443 1446 1452 1455 1458 1469 1500 1513 1564 1638 2350 2405 2649 2849 2859 2870 2879 2883 2894 2901 2907 2911 2914 2927 2945 2970 2974 2992 3013 3025 3055 3060 3064 3073 3078 3436", "structure_Å": "Ta1 0.00 0.00 1.85; C2 -0.87 3.03 2.18; H3 -0.66 4.10 2.02; H4 -1.80 2.78 1.64; H5 -1.04 2.84 3.25; N6 0.26 2.21 1.69; C7 1.44 2.66 2.49; H8 1.23 2.53 3.56; H9 1.64 3.72 2.28; H10 2.34 2.09 2.21; C11 -0.68 0.36 4.93; H12 -0.44 -0.28 5.80; H13 -1.68 0.08 4.59; H14 -0.72 1.40 5.31; N15 0.34 0.24 3.88; C16 1.63 0.30 4.55; H17 2.46 0.48 3.85; H18 1.66 1.11 5.30; H19 1.85 -0.64 5.10; C20 -0.79 -2.66 4.08; H21 -0.30 -3.64 3.91; H22 -1.67 -2.85 4.72; H23 -0.08 -2.03 4.63; N24 -1.16 -2.02 2.82; C25 -1.81 -2.98 1.98; H26 -2.47 -2.47 1.22; H27 -2.50 -3.67 2.51; H28 -1.08 -3.73 1.49; C29 3.13 -0.80 1.91; H30 3.42 -0.99 2.95; H31 3.33 0.24 1.64; H32 3.86 -1.53 1.39; N33 1.77 -1.22 1.62; C34 1.71 -2.62 2.11; H35 0.79 -3.11 1.79; H36 2.55 -3.20 1.69; H37 1.78 -2.64 3.21; N38 -2.15 0.21 2.27; H39 -2.76 0.16 1.43; H40 -1.95 -0.92 2.77; H41 -2.51 0.94 2.89; Ta(s) 1.27 -0.78 -0.69; Ta(s) 0.87 2.50 -0.43; N(s) -0.66 -1.05 0.15; Ta(s) -1.17 -2.95 -0.53; Ta(s) 4.53 -1.12 -0.56"}}, "notes": ["Ta(HN(CH3)2)(N(CH3)2)3(NH2)* has no energy, as it relaxed to Ta(HN(CH3)2)(N(CH3)2)2(NH2)* + N(CH3)2*.", "Past the top further bonds part, to give Ta(N(CH3)2)3(NH2)* + HN(CH3)2*, so the path doesn't end at the equation's products, and any backward rate follows only from detailed balance."], "run_times": ["a search for a fragment's poses with the learned potential PET-MAD (209 atoms): 3,373 s on 16 vCPUs (Intel Xeon).", "a search for a step's saddles with the learned potential PET-MAD (209 atoms): 5,949 s on 16 vCPUs (AMD EPYC).", "rev-vdW-DF2 search for a saddle and its ends in our DFT code, with the learned potential PET-MAD choosing the steps, 2 runs (209 atoms): 7,805 to 39,410 s each on 16 vCPUs (Intel Xeon).", "rev-vdW-DF2 relaxation of a slab in our DFT code (168 atoms): 202 s on 16 vCPUs (Intel Xeon).", "a run of our DFT code that needed more memory, 2 runs (168 to 209 atoms): 312 to 394 s each on 16 vCPUs (AMD EPYC).", "rev-vdW-DF2 single point on a slab in our DFT code, with a search for lower electronic states, 2 runs (168 to 209 atoms): 516 to 890 s each on 32 vCPUs (AMD EPYC).", "r²SCAN+rVV10 single point on a slab in our DFT code, with a search for lower electronic states, 2 runs (168 to 209 atoms): 1,000 to 1,265 s each on 16 vCPUs (Intel Xeon).", "optB88-vdW single point on a slab in our DFT code, with a search for lower electronic states, 2 runs (168 to 209 atoms): 201 to 496 s each on 16 vCPUs (AMD EPYC, Intel Xeon).", "RPBE single point on a slab in our DFT code, with a search for lower electronic states, 2 runs (168 to 209 atoms): 236 to 431 s each on 16 vCPUs (AMD EPYC, Intel Xeon).", "rev-vdW-DF2 single point on a slab in our DFT code, with a search for lower electronic states (168 atoms): 192 s on 16 vCPUs (AMD EPYC).", "searches for saddles and their ends with a learned potential, and not DFT (209 atoms): 30 s on one shared H100.", "rev-vdW-DF2 force constants of an adsorbate by finite differences in our DFT code, 7 runs (209 atoms): 3,481 to 11,706 s each on 16 vCPUs (AMD EPYC, Intel Xeon)."]}